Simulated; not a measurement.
{"subject": "3C-SiC with S on 3.12% of the C sites (1.5×10²¹ cm⁻³)", "series": ["Dopants on 3.12% of the C sites of 3C-SiC (1.5×10²¹ cm⁻³)", "S on C in 3C-SiC"], "host": {"name": "3C-SiC", "space_group": "F-43m", "conventional_vectors_ang": {"a": [4.357, 0.0, 0.0], "b": [0.0, 0.0, 4.357], "c": [0.0, -4.357, 0.0]}, "about": "Its lattice was relaxed beforehand in our DFT code, with r²SCAN.", "conduction_edge_at": "X", "valence_edge_at": "Γ"}, "cell": {"about": "One neutral dopant in a periodic cell with the undoped lattice, so the dopants form an ordered array, all of them substitutional, with no pairs, clusters or compensating defects. It doesn't show whether so much can be dissolved, or how much of it would be active in a real sample. In particular, one neutral dopant can't form a negative DX centre by taking another's electron.", "formula": "Si32C31S", "nearest_dopants_apart_ang": 8.7, "vectors_ang": [[8.713, 0.0, 0.0], [0.0, 8.713, 0.0], [0.0, 0.0, 8.713]]}, "structure": {"method": "r²SCAN in VASP 6.6.1 (our patched build), on a k-mesh of 3×3×3, through Γ, with our own optimiser. PBEsol first relaxed 6 starts with no symmetry in a cell of 64 atoms: the dopant on its site, with its neighbours moved out or in, with a bond broken in either of two ways, and shaken. r²SCAN then relaxed the lowest few there, each with the symmetry that it nearly had, and the best once more with no symmetry and a bond stretched. A form with less symmetry is taken only if it's lower by about 0.03 eV. In r²SCAN, a dopant whose valence differs from the replaced atom's began with a moment, and unless one is given lost it, or was lower without it. A hybrid's own relaxation, which wasn't run, might trap a carrier that this leaves free. On a k-mesh of 6×6×6, shifted off Γ, the best form's forces were large, so it was relaxed again there.", "known_error": "The search can miss a lower form for a dopant with two or more spare electrons. ", "site": "C site, beside 4 Si", "point_group": "-43m", "keeps_the_site's_symmetry": true, "dopant's_move_ang": 0.0, "bonds_ang": ["Si 2.186", "Si 2.186", "Si 2.186", "Si 2.186"], "the_replaced_atom's_bonds_ang": ["Si 1.887", "Si 1.887", "Si 1.887", "Si 1.887"], "atoms_near_the_dopant_ang": ["S 0.000 0.000 0.000", "Si -1.262 1.262 1.262", "Si -1.262 -1.262 -1.262", "Si 1.262 1.262 -1.262", "Si 1.262 -1.262 1.262", "C 0.007 2.201 2.201", "C -0.007 2.201 -2.201", "C -0.007 -2.201 2.201", "C 0.007 -2.201 -2.201", "C 2.201 0.007 2.201", "C 2.201 -0.007 -2.201", "C 2.201 2.201 0.007", "C 2.201 -2.201 -0.007", "C -2.201 -0.007 2.201", "C -2.201 0.007 -2.201", "C -2.201 2.201 -0.007", "C -2.201 -2.201 0.007", "Si -1.091 1.091 -3.279", "Si -1.091 3.279 -1.091", "Si -1.091 -3.279 1.091", "Si -1.091 -1.091 3.279", "Si 1.091 1.091 3.279", "Si 1.091 3.279 1.091", "Si 1.091 -3.279 -1.091", "Si 1.091 -1.091 -3.279", "Si 3.279 1.091 1.091", "Si 3.279 -1.091 -1.091", "Si -3.279 1.091 -1.091", "Si -3.279 -1.091 1.091"]}, "lattice_strain": {"method": "r²SCAN in VASP 6.6.1 (our patched build): the doped cell's stress, less the undoped cell's and corrected for the plane waves' cutoff and the forces left on its atoms, over the host's stiffness. This is the strain that would free the cell, to first order, averaged over the dopant's orientations. It includes the free carriers' own effect. The bands below are at the undoped lattice, and the gap's further change is the undoped host's under this strain, in r²SCAN.", "known_error": "Against measured lattices, for 17 dopants in Si, Ge, diamond, GaAs, GaSb and two oxides, the median error in the strain over the dopants' density was 0.25 Å³, or 9%, with every sign right, which passed our check. In those oxides, Nb's in SrTiO₃ was 1% too large, and Sn's in In₂O₃ 37% too small. It has no layered host.", "mean_linear_strain_percent": 0.468, "linear_strain_over_the_dopants'_density_ang3": 3.09, "gap's_further_change_eV": 0.009}, "bands": {"method": "Each method is a self-consistent run in VASP 6.6.1 (our patched build) on the structure above, with a Gaussian smearing of 0.08 eV and no spin–orbit coupling. Our own script unfolds its orbitals by projecting them on the host's Bloch states. A doped cell's band edge is where most of the weight of the host's edge state has gone, so the dopant's own states may lie in the gap beyond it. Where the dopant splits degenerate states, an edge or valley is the mean of those that fold onto one k-point of the cell. Changes are from the same cell with no dopant, and an edge's own shift is against the mean potential at the cores of the host's atoms beyond the dopant's neighbours. A share on an atom is that of the weight within all the atoms' spheres. Carriers count as free where over half of their orbital (or 35%, if that gives a whole number of them) lies on the host's few states nearest the edge, or nearly all on its nearest dozen, and the edge itself holds some. Two filled orbitals that share one such state evenly count as one. The plane waves reach 430 eV, with the PAW files C_GW, S_GW and Si_GW. The undoped host's Fermi surface for that many carriers comes from fine k-meshes of its primitive cell, in the same method, at 0 K, and gives the rigid bands' values. The unfolded band's shift and slope at 2 pairs of k-points then give the values with the dopant, and those with the same carriers in a uniform background in its place. Those points lie away from the array's Bragg planes, on HSE06's surface for the nearest of 0.5, 1, 2 or 3 carriers in the cell. An ordered array also slows an orbital just by mixing in the host's states that it folds nearby, as a random alloy wouldn't. So the slope is divided by that which the same mixture of up to 14 of the nearest would have in the rigid bands. The Fermi level and the edges keep the array's repulsion between those states, except among nearly level ones, whose mean is taken. The optical mass is ne²/ε₀ωp², with ωp unscreened, so a measured plasma edge lies lower by about √ε∞. It has no enhancement by phonons. None of these functionals has the carriers' dynamical screening, which narrows a real doped crystal's gap, and only the hybrid has part of their exchange. The array folds host states near the conduction edge onto each other, and the dopant's self-consistent potential mixes them. The scattering potential is the root-mean-square matrix element between those that first become nearly level, about 0.00 eV from the edge and 1.44 Å⁻¹ apart, times the cell's volume. Where a second band is nearly level at the same wavevector, the mean includes the element with it too, which may be zero by symmetry. In the Born approximation the rate of scattering between them goes as its square. It isn't a mobility, and says nothing of scattering between other states. It's left out where the dopant mixes them strongly with further levels.", "known_error": "The masses missed our check against measured plasma energies: for 10 pairs of host and dopant, HSE06's median error was 32%, and the meta-GGAs' 19 to 34%. In HSE06, Mo in In₂O₃ got no mass, and counts as a miss. P in Ge was within 1%, Sn in In₂O₃ about 10% too light, C in GaAs 45% too heavy, and Nb in SrTiO₃ 65% too light. Two labs' masses for Al in ZnO themselves differ by a factor of 1.8. The rise of the absorption edge, or of the Fermi level over the valence edge, missed our check: for 10 donors in oxides and GaN, HSE06's was always above the measured one, by a median of 0.24 eV, or 82%, and the meta-GGAs' by 0.23 to 0.29 eV. It had the right order in 39 of the 41 pairs of one lab's samples that differ by over 0.05 eV. The gap's narrowing by carriers missed our check: for Si in β-Ga₂O₃ and Zn in GaAs, HSE06 gave only about 12% of that inferred from measurements, and the meta-GGAs about 5%. In our tests on F in ZnO and Al in Si, a cutoff of 620 eV with finer grids moved the meta-GGAs' change of gap, Fermi level and mass by at most 1%. For Al in 54 atoms of Si, a finer k-mesh moved HSE06's by 3%, 1% and under 1%. The array's shape matters. For 147 dopants in two shapes of cell, scaled to one concentration, r²SCAN's change of gap differed by a median of 0.012 eV (28% of it), and for one in ten by over 0.04 eV, or more than its own size. Between two shapes of cell, for 120 donors and acceptors in r²SCAN, the dopant's effect on the Fermi level differed by a median of 0.006 eV (2% of its depth), and for one in ten by over 0.04 eV (9%). Its effect on the mass differed by under 4% of the mass for nine in ten.", "HSE06, a screened hybrid": {"k_mesh": "2×2×2, shifted off Γ", "spin": "It was run without spin.", "outcome": "Each dopant gives 2 free electrons to the host's conduction band, or 3.0×10²¹ cm⁻³.", "undoped_gap_eV": 2.223, "gap_change_eV": -0.133, "conduction_edge": {"shift_eV": -0.245, "weight_kept_percent": 99, "on_the_dopant_percent": 3.0, "split_between": [{"shift_eV": -0.678, "weight_percent": 33}, {"shift_eV": -0.033, "weight_percent": 66}]}, "valence_edge": {"shift_eV": -0.113, "weight_kept_percent": 99, "on_the_dopant_percent": 1.8}, "free_electrons": {"undoped_in_a_uniform_background": {"gap_change_eV": -0.103, "optical_mass_in_electron_masses": 0.393, "unscreened_plasma_energy_eV": 3.26}, "undoped_with_rigid_bands": {"optical_mass_in_electron_masses": 0.402, "unscreened_plasma_energy_eV": 3.22, "states_at_the_fermi_level_per_eV_cm3": 5.4e+21}}, "band_at_the_fermi_surface": {"slope_over_the_undoped_band's": 1.04, "at_each_pair_of_k_points": [1.04, 1.04], "with_only_the_seven_nearest_put_down_to_the_array": 1.04, "with_the_array's_own_slowing": 0.98, "weight_kept_percent": 66, "on_the_dopant_percent": 4.4, "mostly_in_its_shell": "s", "on_the_replaced_atom_when_undoped_percent": 0.9}, "scattering_potential_for_electrons_eV_ang3": 140.0, "notes": ["The dopant's effect on the Fermi level's depth is uncertain, as another method's note shows.", "The mass with the dopant is rough, and may change much with the cell, since the band keeps only 66% of its weight at the sampled k-points."]}, "r²SCAN, a meta-GGA": {"k_mesh": "6×6×6, shifted off Γ", "spin": "It was run without spin.", "outcome": "Each dopant gives 2 free electrons to the host's conduction band, or 3.0×10²¹ cm⁻³.", "undoped_gap_eV": 1.72, "gap_change_eV": -0.068, "conduction_edge": {"shift_eV": -0.181, "weight_kept_percent": 99, "on_the_dopant_percent": 3.1, "split_between": [{"shift_eV": -0.53, "weight_percent": 33}, {"shift_eV": -0.01, "weight_percent": 66}]}, "valence_edge": {"shift_eV": -0.112, "weight_kept_percent": 99, "on_the_dopant_percent": 1.7}, "free_electrons": {"undoped_in_a_uniform_background": {"gap_change_eV": -0.027, "optical_mass_in_electron_masses": 0.411, "unscreened_plasma_energy_eV": 3.18}, "undoped_with_rigid_bands": {"optical_mass_in_electron_masses": 0.412, "unscreened_plasma_energy_eV": 3.18, "states_at_the_fermi_level_per_eV_cm3": 5.6e+21}, "rigid_bands'_change_with_spin_orbit_coupling": {"fermi_level's_depth_eV": 0.0, "optical_mass_percent": 0}}, "band_at_the_fermi_surface": {"slope_over_the_undoped_band's": 0.99, "at_each_pair_of_k_points": [0.99, 1.0], "with_only_the_seven_nearest_put_down_to_the_array": 0.99, "with_the_array's_own_slowing": 0.94, "weight_kept_percent": 68, "on_the_dopant_percent": 4.2, "mostly_in_its_shell": "s", "on_the_replaced_atom_when_undoped_percent": 0.9}, "scattering_potential_for_electrons_eV_ang3": 110.0, "notes": ["The dopant's effect on the Fermi level's depth is uncertain. Against the uniform background it's -0.16 eV by the sampled k-points, but -0.07 eV by the two cells' own k-meshes, of a depth of 0.81 eV.", "The mass with the dopant is rough, and may change much with the cell, since the band keeps only 68% of its weight at the sampled k-points."]}, "TASK, a meta-GGA made for band gaps": {"k_mesh": "6×6×6, shifted off Γ", "spin": "It was run without spin.", "outcome": "Each dopant gives 2 free electrons to the host's conduction band, or 3.0×10²¹ cm⁻³.", "undoped_gap_eV": 1.99, "gap_change_eV": -0.124, "conduction_edge": {"shift_eV": -0.242, "weight_kept_percent": 99, "on_the_dopant_percent": 3.2, "split_between": [{"shift_eV": -0.635, "weight_percent": 33}, {"shift_eV": -0.049, "weight_percent": 66}]}, "valence_edge": {"shift_eV": -0.117, "weight_kept_percent": 99, "on_the_dopant_percent": 1.7}, "free_electrons": {"undoped_in_a_uniform_background": {"gap_change_eV": -0.087, "optical_mass_in_electron_masses": 0.381, "unscreened_plasma_energy_eV": 3.31}, "undoped_with_rigid_bands": {"optical_mass_in_electron_masses": 0.385, "unscreened_plasma_energy_eV": 3.29, "states_at_the_fermi_level_per_eV_cm3": 5.2e+21}}, "band_at_the_fermi_surface": {"slope_over_the_undoped_band's": 1.0, "at_each_pair_of_k_points": [1.0, 1.0], "with_only_the_seven_nearest_put_down_to_the_array": 1.0, "with_the_array's_own_slowing": 0.95, "weight_kept_percent": 67, "on_the_dopant_percent": 4.1, "mostly_in_its_shell": "s", "on_the_replaced_atom_when_undoped_percent": 0.9}, "scattering_potential_for_electrons_eV_ang3": 130.0, "notes": ["The dopant's effect on the Fermi level's depth is uncertain. Against the uniform background it's -0.18 eV by the sampled k-points, but -0.09 eV by the two cells' own k-meshes, of a depth of 0.86 eV.", "The mass with the dopant is rough, and may change much with the cell, since the band keeps only 67% of its weight at the sampled k-points."]}, "LAK, a meta-GGA made for gaps and bonding": {"k_mesh": "6×6×6, shifted off Γ", "spin": "It was run without spin.", "outcome": "Each dopant gives 2 free electrons to the host's conduction band, or 3.0×10²¹ cm⁻³.", "undoped_gap_eV": 2.134, "gap_change_eV": -0.147, "conduction_edge": {"shift_eV": -0.256, "weight_kept_percent": 99, "on_the_dopant_percent": 3.1, "split_between": [{"shift_eV": -0.675, "weight_percent": 32}, {"shift_eV": -0.051, "weight_percent": 66}]}, "valence_edge": {"shift_eV": -0.109, "weight_kept_percent": 99, "on_the_dopant_percent": 1.6}, "free_electrons": {"undoped_in_a_uniform_background": {"gap_change_eV": -0.103, "optical_mass_in_electron_masses": 0.413, "unscreened_plasma_energy_eV": 3.18}, "undoped_with_rigid_bands": {"optical_mass_in_electron_masses": 0.418, "unscreened_plasma_energy_eV": 3.16, "states_at_the_fermi_level_per_eV_cm3": 5.6e+21}}, "band_at_the_fermi_surface": {"slope_over_the_undoped_band's": 1.01, "at_each_pair_of_k_points": [1.0, 1.01], "with_only_the_seven_nearest_put_down_to_the_array": 1.0, "with_the_array's_own_slowing": 0.94, "weight_kept_percent": 62, "on_the_dopant_percent": 4.3, "mostly_in_its_shell": "s", "on_the_replaced_atom_when_undoped_percent": 0.9}, "scattering_potential_for_electrons_eV_ang3": 140.0, "notes": ["The dopant's effect on the Fermi level's depth is uncertain. Against the uniform background it's -0.21 eV by the sampled k-points, but -0.08 eV by the two cells' own k-meshes, of a depth of 0.74 eV.", "The mass with the dopant is rough, and may change much with the cell, since the band keeps only 62% of its weight at the sampled k-points."]}}, "run_times": ["PBEsol relaxation of a doped cell in VASP, 6 runs (64 atoms): 83 to 237 s each on 8 vCPUs (AMD EPYC, Intel Xeon).", "r²SCAN relaxation of a doped cell in VASP, 4 runs (64 atoms): 320 to 1,113 s each on 16 vCPUs (AMD EPYC, Intel Xeon).", "r²SCAN bands of the doped cell in VASP, 2 runs (64 atoms): 359 to 436 s each on 16 vCPUs (AMD EPYC, Intel Xeon).", "r²SCAN stress of the doped cell in VASP, 2 runs (64 atoms): 557 to 791 s each on 8 vCPUs (AMD EPYC).", "r²SCAN stress of the undoped cell in VASP (64 atoms): 583 s on 8 vCPUs (AMD EPYC).", "r²SCAN bands of the undoped cell in VASP (64 atoms): 491 s on 16 vCPUs (AMD EPYC).", "r²SCAN bands of the undoped cell with carriers in a uniform background in VASP (64 atoms): 293 s on 16 vCPUs (AMD EPYC).", "TASK bands of the doped cell in VASP (64 atoms): 331 s on 16 vCPUs (AMD EPYC).", "TASK bands of the undoped cell in VASP (64 atoms): 379 s on 16 vCPUs (AMD EPYC).", "TASK bands of the undoped cell with carriers in a uniform background in VASP (64 atoms): 262 s on 16 vCPUs (AMD EPYC).", "LAK bands of the doped cell in VASP (64 atoms): 391 s on 16 vCPUs (Intel Xeon).", "LAK bands of the undoped cell in VASP (64 atoms): 251 s on 16 vCPUs (AMD EPYC).", "LAK bands of the undoped cell with carriers in a uniform background in VASP (64 atoms): 448 s on 16 vCPUs (AMD EPYC).", "HSE06 bands of the doped cell in VASP (64 atoms): 593 s on 32 vCPUs (Intel Xeon).", "HSE06 bands of the undoped cell in VASP (64 atoms): 519 s on 32 vCPUs (Intel Xeon).", "HSE06 bands of the undoped cell with carriers in a uniform background in VASP (64 atoms): 746 s on 32 vCPUs (AMD EPYC)."]}